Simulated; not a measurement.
{"formula": "Rh4PdGa5", "space_group": "P4/mmm", "property": "relaxed structure and formation energy", "method": {"name": "r²SCAN", "program": "dft", "known_error": "On alloys and other crystals with few anions or none in our tests, it missed measured formation enthalpies by 0.05 eV per atom and volumes by 1.5% on average. Its competing phases and elements may have used any of our builds. Put on one zero, their energies agreed within 0.13 meV per atom in nine of ten, but about one magnetic run in fifty ended in another state."}, "notes": ["A learned potential took the relaxation's first steps, and DFT finished it. No distortion of lower symmetry was looked for, except any that an order of spins or orbitals brings, so the crystal may be unstable against one.", "The hull is built from a list of measured and predicted phases of these elements, in the same method. Most of those were relaxed by a learned potential and then loosely by DFT, which in a few left the potential's cell as it was.", "In our tests the cohesive energies of 22 transition metals missed by 0.4 eV per atom on average, and a compound carries its elements' errors in proportion.", "The states at the Fermi level are averaged over about 0.1 eV.", "A label such as Rh1 counts that element's sites, in the structure's order.", "The formation energy is relative to fcc Rh, fcc Pd (ferromagnetic in r²SCAN, unlike the real metal; the moments lower that metal by about 10 meV per Pd atom) and α-Ga.", "Our list of phases has no other structure of this formula, so none was compared."], "structure": {"cell": {"a": 2.968, "c": 15.62}, "sites": [["Rh", "2g", 0, 0, 0.2069], ["Rh", "2g", 0, 0, 0.403], ["Pd", "1a", 0, 0, 0], ["Ga", "1d", 0.5, 0.5, 0.5], ["Ga", "2h", 0.5, 0.5, 0.1063], ["Ga", "2h", 0.5, 0.5, 0.304]], "relaxed_in": "r²SCAN", "before_relaxation": {"source": "a calculated one from the Alexandria database", "space_group": "P4/mmm", "cell": {"a": 3.004, "c": 15.773}, "sites": [["Rh", "2g", 0, 0, 0.2063], ["Rh", "2g", 0, 0, 0.4027], ["Pd", "1a", 0, 0, 0], ["Ga", "1d", 0.5, 0.5, 0.5], ["Ga", "2h", 0.5, 0.5, 0.1057], ["Ga", "2h", 0.5, 0.5, 0.3035]]}}, "values": {"formation_energy_eV_per_atom": -0.685, "energy_above_hull_meV_per_atom": 28, "cohesive_energy_eV_per_atom": 4.69, "band_gap_eV": 0.0, "states_at_fermi_level_per_eV_per_atom": 0.32, "unenhanced_sommerfeld_coefficient_mJ_per_K2_per_mol_of_atoms": 0.76, "density_g_per_cm3": 10.46, "volume_Å3_per_atom": 13.76, "magnetic_order": "none", "dimensions_of_bonding": 3, "is_polar": false, "nearest_neighbours_Å": {"Rh–Ga": 2.59, "Pd–Ga": 2.68}, "neighbours": {"Rh1": "8 Ga (4 at 2.59 and 4 at 2.62 Å) and 5 Rh (4 at 2.97 and 1 at 3.06 Å)", "Rh2": "8 Ga (4 at 2.59 and 4 at 2.61 Å) and 6 Rh (4 at 2.97, 1 at 3.03 and 1 at 3.06 Å)", "Pd": "8 Ga at 2.68 Å and 4 Pd at 2.97 Å", "Ga1": "8 Rh at 2.59 Å and 6 Ga (4 at 2.97 and 2 at 3.06 Å)", "Ga2": "4 Rh at 2.62 Å, 4 Pd at 2.68 Å and 4 Ga at 2.97 Å", "Ga3": "8 Rh (4 at 2.59 and 4 at 2.61 Å) and 6 Ga (4 at 2.97, 1 at 3.06 and 1 at 3.09 Å)"}, "shortest_distances_of_other_pairs_Å": {"Rh–Pd": 3.23}, "lowest_mixture_of_other_formulas": [{"formula": "RhGa", "space_group": "Pm-3m", "share_of_atoms": 0.8, "formation_energy_eV_per_atom": -0.727, "structure_is_from": "the Materials Project"}, {"formula": "PdGa", "space_group": "P2_13", "share_of_atoms": 0.2, "formation_energy_eV_per_atom": -0.656, "structure_is_from": "the Materials Project"}], "energy_above_that_mixture_meV_per_atom": 28}, "notes_on_the_results": {"notes": ["No lower state came from starting with parallel or opposed spins."]}, "run_times": {"relaxation_and_ground_state": ["The learned potential PET-MAD, first guess at the structure, which DFT may not use (10 atoms): 20 s on 4 vCPUs (AMD EPYC).", "r²SCAN single point, 7 runs (10 atoms): from 9 s (288 k-points, light settings) to 19 s (288 k-points, spin-polarised, light settings) on 4 vCPUs, summing to 1.7 min.", "r²SCAN single point, 5 runs (20 atoms, 144 k-points, spin-polarised, light settings): 12 to 18 s each on 16 vCPUs, summing to 75 s.", "r²SCAN relaxation (10 atoms, 324 k-points, 7 steps): 8 s on 16 vCPUs (AMD EPYC).", "r²SCAN single point with band energies (10 atoms, 507 k-points, bands at 169 k-points): 8 s on 16 vCPUs (AMD EPYC).", "Together these used 32 vCPU-minutes."]}}